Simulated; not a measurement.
{"material": "amorphous SiO₂/largely crystalline HfO₂ with an oxide layer of 75% Zr and 25% Ge", "family": "dipole layers between amorphous silica and largely crystalline hafnia", "design": {"dopant": "Zr", "codopant": "Ge", "share": 25}, "added_cations_1e14_per_cm2": {"Ge": 1.81, "Zr": 5.44}, "method": "Learned potentials made this structure. NEP89 quenched the two films, and PET-MAD relaxed them, and then, with every mass set to 25 u, melted the middle of the stack at 5000 K, held it at 3200 K for 4.5 ps, cooled it to 1400 K in 9 ps and then to 100 K, and relaxed it. r²SCAN at 500 eV (PAW, Γ point, dipole correction) then relaxed it for up to 12 steps, towards 0.12 eV/Å. Atoms tagged 0 stayed where the potentials put them, and those tagged 2 moved as one body. The undoped stacks' and crystalline oxides' values were calculated beforehand in the DFT code, with the same PAW files. A threshold shift is the vacuum step of a blank, which is the same stack with a layer of HfO₂, less this stack's.", "check_against_measurements": "This method missed its check: for six elements, differences between mean shifts were 0.32 V off, where 0.25 was allowed and predicting no change gives 0.44. That supports a large change's direction, and not its size. The other quantities are unchecked. No measured shift was compared for Ge. No measured shift was compared for Zr.", "limits": "There is no silicon channel, gate metal or fixed charge, and the layer was put at the interface by hand. The potentials have no explicit long-range electrostatics. PET-MAD's energies favour large dipoles more than r²SCAN's do, so it probably exaggerates differences between layers. The slab's free faces can set its gap. The melt's height is fixed by an assumed volume for each oxide, which the added thickness mostly repeats.", "note": "This is one small glass. Its step scatters from glass to glass by 0.6 to 1.2 V, depending on the layer, so only the mean of many is a prediction. A state's shares are as the DFT code divides it among the atoms, and another division would give other shares.", "zero_of_the_shifts": "The blank only adds HfO₂ to HfO₂, which should shift nothing, yet its vacuum step lies 0.26 ± 0.05 V from that of the stack with no layer, for an unknown cause. So the zero of these shifts is unsure by about that much, and those from the blank were mostly more negative than the measured ones. This layer's mean shift is negative from the blank and positive from the stack with no layer, so the calculation doesn't show which way it moves a threshold.", "threshold_shift_of_all_cells_V": {"mean": -0.097, "standard_error": 0.07, "cells": 127, "mean_from_the_stack_with_no_layer": 0.168}, "r2SCAN": {"vacuum_step_hafnia_less_silica_eV": -1.605, "slab_gap_eV": 4.483, "highest_filled_state_shares": {"O": 0.96, "Si": 0.0, "Hf": 0.04, "Ge": 0.0, "Zr": 0.0}, "lowest_empty_state_shares": {"O": 0.44, "Si": 0.0, "Hf": 0.42, "Ge": 0.02, "Zr": 0.12}, "threshold_shift_V": 0.599, "largest_force_left_eV_per_angstrom": 0.08, "dopants": {"Ge": {"effective_coordination_number": 3.97, "oxygen_bond_angstrom": 1.753, "share_of_its_oxygens_on_Si": 0.14, "share_of_its_oxygens_on_Hf": 0.43}, "Zr": {"effective_coordination_number": 4.56, "oxygen_bond_angstrom": 2.031, "share_of_its_oxygens_on_Si": 0.31, "share_of_its_oxygens_on_Hf": 0.54}}, "Si_O_Si_bridges": 43, "oxygens_on_one_Si": 10, "O_O_bonds": 0}, "structure_from_the_learned_potentials": {"cell_angstrom": [10.5, 10.5, 29.0], "elements": "O Si O Si O O O O O O Si O Si O O O O Si O Si O O O Si O O Si O O O O Si Si Si O O Si O Si O O O O O O O Si Si Si O Si O Si Si O Si O O O O Si O Si Si O O O O O O Si O O Hf O O Hf Hf Hf Hf O Hf O O Hf O Hf Hf Hf Hf O Hf O O O Hf O O Hf Hf O O O O O O O O O O O Hf Hf O O O O O Hf O Hf Hf O Hf Hf O O O Hf O O O O O O O Hf O O O O O O O O O O Ge O Zr Zr O Ge O Zr O O O O Zr Zr O O O O O Zr O", "tags": "011100111010010010100100011001100000111000110001110100000111101111111011211212222112122221111221122112222122121211212221211211122221121111121211111111111111111111111111", "positions_angstrom": [[3.092, 1.121, 7.473], [9.975, 9.013, 10.991], [5.301, 6.045, 9.709], [5.367, 9.038, 10.417], [2.183, 6.984, 5.681], [3.866, 6.94, 7.722], [2.062, 2.087, 9.578], [9.848, 8.252, 9.572], [5.122, 0.086, 10.122], [9.058, 6.115, 8.391], [2.408, 9.548, 10.662], [5.565, 9.463, 7.314], [1.804, 0.98, 8.438], [0.173, 5.849, 10.436], [3.583, 2.873, 5.659], [0.832, 9.074, 6.32], [2.194, 3.094, 11.817], [8.568, 6.41, 6.88], [1.921, 10.024, 9.189], [7.041, 9.083, 7.876], [3.903, 4.361, 7.956], [7.184, 6.458, 11.671], [1.005, 6.893, 7.993], [4.42, 4.039, 6.441], [9.868, 6.897, 5.991], [6.103, 8.788, 11.832], [5.796, 1.439, 10.616], [9.535, 0.22, 5.312], [8.294, 2.97, 7.941], [2.723, 0.405, 11.517], [3.76, 8.577, 10.543], [8.001, 0.454, 5.845], [0.483, 0.132, 6.047], [3.167, 1.306, 5.868], [6.786, 10.088, 5.107], [8.024, 4.979, 6.258], [4.177, 5.337, 13.469], [7.229, 7.963, 13.946], [10.27, 2.541, 13.937], [7.524, 7.674, 7.122], [7.779, 2.079, 5.666], [0.487, 0.898, 7.493], [6.636, 8.676, 9.403], [9.396, 1.826, 12.779], [7.997, 10.326, 7.374], [5.934, 3.531, 6.648], [3.774, 6.914, 6.078], [7.721, 3.083, 9.446], [2.905, 1.938, 10.999], [8.914, 8.379, 12.045], [7.532, 3.424, 6.59], [1.083, 8.866, 11.378], [3.947, 5.738, 8.829], [5.308, 9.598, 5.717], [4.627, 8.132, 5.366], [0.841, 7.464, 6.469], [4.285, 0.281, 5.3], [6.449, 2.095, 9.313], [7.07, 1.185, 11.636], [8.938, 2.514, 10.336], [8.708, 1.353, 11.432], [4.343, 5.45, 5.614], [10.331, 6.749, 9.148], [6.145, 5.44, 10.965], [7.114, 4.342, 10.267], [2.817, 5.516, 9.962], [4.505, 2.302, 11.081], [3.808, 4.04, 14.4], [9.483, 0.05, 10.857], [1.712, 0.873, 5.235], [7.379, 7.908, 12.347], [5.15, 10.493, 17.975], [3.778, 3.221, 21.887], [4.066, 3.167, 19.828], [2.219, 10.287, 18.407], [8.979, 8.467, 23.841], [6.456, 4.949, 18.267], [10.276, 3.216, 23.469], [2.364, 8.468, 22.368], [5.028, 3.216, 23.471], [6.499, 10.216, 22.079], [6.71, 8.397, 18.544], [3.497, 8.85, 16.703], [9.028, 6.716, 21.883], [9.24, 10.299, 19.698], [8.978, 1.469, 23.841], [10.276, 6.716, 23.469], [10.277, 10.215, 23.47], [7.613, 1.466, 22.366], [4.322, 6.932, 16.288], [5.165, 1.409, 20.09], [1.407, 4.982, 18.545], [10.017, 5.615, 15.548], [9.028, 10.215, 21.884], [3.73, 8.469, 23.844], [9.421, 6.864, 19.689], [7.88, 1.511, 20.235], [3.729, 4.973, 23.845], [2.363, 4.97, 22.369], [4.027, 6.76, 19.812], [0.28, 6.597, 18.081], [0.92, 4.967, 23.891], [3.729, 1.47, 23.844], [8.979, 4.968, 23.842], [1.251, 6.718, 22.08], [5.412, 10.251, 14.994], [9.029, 3.217, 21.883], [6.172, 8.466, 23.889], [7.924, 6.733, 18.401], [6.501, 3.216, 22.08], [3.483, 1.355, 16.185], [5.027, 10.216, 23.47], [1.274, 1.579, 18.639], [7.708, 10.236, 18.318], [6.172, 1.466, 23.892], [0.654, 1.345, 14.616], [1.25, 3.217, 22.082], [1.25, 10.218, 22.081], [7.614, 4.966, 22.366], [5.315, 2.98, 18.042], [2.363, 1.468, 22.37], [3.815, 10.17, 19.774], [10.399, 5.034, 20.005], [7.613, 8.467, 22.366], [6.577, 1.465, 18.665], [0.004, 3.418, 18.096], [7.892, 3.099, 18.19], [3.778, 10.218, 21.886], [5.027, 6.716, 23.469], [6.499, 6.716, 22.079], [3.779, 6.719, 21.885], [7.29, 4.929, 16.457], [6.25, 8.22, 16.479], [0.921, 8.467, 23.893], [7.781, 4.828, 20.153], [10.424, 1.529, 20.085], [9.184, 3.339, 19.806], [2.597, 4.98, 20.221], [5.084, 4.907, 19.888], [0.921, 1.466, 23.893], [4.646, 5.016, 16.856], [6.172, 4.965, 23.891], [8.021, 8.525, 20.233], [2.7, 8.424, 20.212], [4.784, 6.507, 14.389], [2.631, 1.473, 20.259], [10.435, 8.714, 19.304], [4.32, 10.359, 16.383], [2.663, 3.139, 18.339], [1.509, 8.317, 17.726], [3.681, 3.378, 16.319], [2.609, 5.796, 12.982], [6.817, 9.168, 15.12], [2.367, 6.854, 15.699], [10.068, 0.134, 15.807], [2.818, 6.634, 18.184], [5.209, 8.612, 19.901], [0.555, 9.0, 16.153], [10.184, 0.625, 17.731], [9.046, 4.179, 16.483], [1.66, 4.928, 11.408], [1.828, 4.265, 16.389], [9.175, 2.752, 15.16], [0.458, 3.946, 13.489], [5.086, 5.004, 12.147], [5.402, 6.806, 18.253], [1.321, 5.418, 14.862], [8.231, 10.144, 15.329]]}, "structure_after_r2SCAN": {"cell_angstrom": [10.5, 10.5, 29.0], "elements": "O Si O Si O O O O O O Si O Si O O O O Si O Si O O O Si O O Si O O O O Si Si Si O O Si O Si O O O O O O O Si Si Si O Si O Si Si O Si O O O O Si O Si Si O O O O O O Si O O Hf O O Hf Hf Hf Hf O Hf O O Hf O Hf Hf Hf Hf O Hf O O O Hf O O Hf Hf O O O O O O O O O O O Hf Hf O O O O O Hf O Hf Hf O Hf Hf O O O Hf O O O O O O O Hf O O O O O O O O O O Ge O Zr Zr O Ge O Zr O O O O Zr Zr O O O O O Zr O", "tags": "011100111010010010100100011001100000111000110001110100000111101111111011211212222112122221111221122112222122121211212221211211122221121111121211111111111111111111111111", "positions_angstrom": [[3.092, 1.121, 7.473], [10.033, 9.065, 10.981], [5.33, 6.03, 9.67], [5.418, 9.14, 10.424], [2.183, 6.984, 5.681], [3.866, 6.94, 7.722], [2.089, 2.088, 9.577], [9.873, 8.303, 9.559], [5.207, 0.183, 10.089], [9.058, 6.115, 8.391], [2.447, 9.581, 10.666], [5.565, 9.463, 7.314], [1.804, 0.98, 8.438], [0.18, 5.909, 10.454], [3.583, 2.873, 5.659], [0.832, 9.074, 6.32], [2.177, 3.132, 11.804], [8.568, 6.41, 6.88], [1.937, 10.032, 9.195], [7.041, 9.083, 7.876], [3.903, 4.361, 7.956], [7.179, 6.605, 11.665], [1.005, 6.893, 7.993], [4.42, 4.039, 6.441], [9.868, 6.897, 5.991], [6.169, 8.952, 11.842], [5.833, 1.533, 10.658], [9.535, 0.22, 5.312], [8.294, 2.97, 7.941], [2.744, 0.436, 11.525], [3.827, 8.654, 10.549], [8.001, 0.454, 5.845], [0.483, 0.132, 6.047], [3.167, 1.306, 5.868], [6.786, 10.088, 5.107], [8.024, 4.979, 6.258], [4.299, 5.528, 13.429], [7.332, 8.183, 13.946], [10.412, 2.715, 13.889], [7.524, 7.674, 7.122], [7.779, 2.079, 5.666], [0.487, 0.898, 7.493], [6.652, 8.7, 9.409], [9.461, 2.037, 12.765], [7.997, 10.326, 7.374], [5.934, 3.531, 6.648], [3.774, 6.914, 6.078], [7.77, 3.177, 9.457], [2.915, 1.97, 11.009], [8.98, 8.42, 12.028], [7.532, 3.424, 6.59], [1.13, 8.882, 11.378], [3.947, 5.738, 8.829], [5.308, 9.598, 5.717], [4.627, 8.132, 5.366], [0.841, 7.464, 6.469], [4.285, 0.281, 5.3], [6.428, 2.282, 9.38], [7.141, 1.277, 11.645], [8.993, 2.556, 10.298], [8.782, 1.448, 11.446], [4.343, 5.45, 5.614], [10.328, 6.779, 9.146], [6.218, 5.53, 10.937], [7.272, 4.48, 10.287], [2.83, 5.535, 9.973], [4.512, 2.33, 11.157], [3.947, 4.283, 14.43], [9.573, 0.123, 10.934], [1.712, 0.873, 5.235], [7.427, 8.042, 12.345], [5.362, 10.825, 17.963], [4.024, 3.609, 21.879], [4.304, 3.542, 19.822], [2.449, 10.673, 18.428], [9.225, 8.855, 23.834], [6.637, 5.375, 18.148], [10.522, 3.604, 23.462], [2.61, 8.856, 22.361], [5.274, 3.604, 23.464], [6.745, 10.604, 22.072], [6.89, 8.776, 18.514], [3.67, 9.181, 16.676], [9.274, 7.103, 21.876], [9.457, 10.664, 19.684], [9.224, 1.857, 23.834], [10.522, 7.104, 23.462], [10.523, 10.603, 23.463], [7.859, 1.854, 22.358], [4.455, 7.262, 16.197], [5.403, 1.782, 20.083], [1.613, 5.361, 18.529], [10.236, 5.806, 15.593], [9.274, 10.603, 21.877], [3.976, 8.857, 23.837], [9.563, 7.164, 19.683], [8.102, 1.889, 20.223], [3.975, 5.361, 23.838], [2.609, 5.357, 22.362], [4.232, 7.116, 19.785], [0.466, 6.975, 18.13], [1.166, 5.354, 23.884], [3.975, 1.858, 23.836], [9.225, 5.356, 23.835], [1.497, 7.106, 22.073], [5.633, 10.587, 14.983], [9.275, 3.605, 21.876], [6.418, 8.854, 23.882], [8.09, 7.095, 18.338], [6.747, 3.604, 22.073], [3.686, 1.675, 16.193], [5.273, 10.604, 23.463], [1.489, 1.948, 18.656], [7.916, 10.61, 18.297], [6.418, 1.854, 23.885], [0.845, 1.518, 14.496], [1.496, 3.605, 22.075], [1.496, 10.606, 22.074], [7.86, 5.354, 22.358], [5.504, 3.31, 17.993], [2.609, 1.856, 22.362], [4.047, 10.547, 19.769], [10.66, 5.374, 20.017], [7.859, 8.855, 22.359], [6.794, 1.832, 18.653], [0.211, 3.765, 18.092], [8.088, 3.488, 18.223], [4.024, 10.606, 21.878], [5.273, 7.104, 23.462], [6.745, 7.104, 22.072], [4.025, 7.107, 21.878], [7.504, 5.18, 16.377], [6.419, 8.552, 16.451], [1.167, 8.855, 23.886], [8.104, 5.303, 20.161], [10.651, 1.896, 20.098], [9.411, 3.715, 19.811], [2.846, 5.379, 20.2], [5.343, 5.265, 19.836], [1.167, 1.854, 23.886], [4.884, 5.38, 16.818], [6.418, 5.353, 23.884], [8.216, 8.883, 20.206], [2.912, 8.787, 20.173], [4.907, 6.742, 14.299], [2.867, 1.859, 20.26], [10.637, 9.079, 19.361], [4.525, 10.676, 16.367], [2.882, 3.507, 18.365], [1.698, 8.696, 17.847], [3.91, 3.685, 16.367], [2.725, 5.923, 12.929], [7.006, 9.454, 15.076], [2.547, 7.123, 15.586], [10.263, 0.43, 15.808], [3.013, 6.985, 18.136], [5.42, 8.983, 19.901], [0.738, 9.32, 16.264], [10.403, 0.99, 17.738], [9.241, 4.376, 16.469], [1.667, 4.99, 11.44], [2.064, 4.584, 16.417], [9.405, 2.87, 15.208], [0.553, 4.156, 13.474], [5.185, 5.078, 12.135], [5.571, 7.195, 18.224], [1.523, 5.647, 14.842], [8.456, 10.369, 15.278]]}, "run_times": ["melt and quench of 2 cells with the learned potential PET-MAD, 64 runs (168 atoms): 2,061 to 4,903 s each on 4 vCPUs (AMD EPYC, Intel Xeon).", "r²SCAN relaxation, 128 runs (168 atoms): 101 to 600 s each on 16 vCPUs (AMD EPYC, Intel Xeon).", "HSE06 single point, 4 runs (168 atoms): 434 to 776 s each on 16 vCPUs (AMD EPYC, Intel Xeon)."]}